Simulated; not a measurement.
{"formula": "YCuSn", "space_group": "P6_3mc", "property": "band gap", "method": {"name": "HSE06, without phonons or spin–orbit coupling, but for the values that name the coupling", "program": "dft", "known_error": "In our tests HSE06 closed several narrow gaps, of up to 0.3 eV, and an optical one of 0.75 eV. A zero can also be false where the real crystal has a lower symmetry."}, "caution": "The crystal's structure or ground state is in some doubt; see the notes after the results.", "structure": {"cell": {"a": 4.512, "c": 7.319}, "sites": [["Y", "2a", 0, 0, 0], ["Cu", "2b", "1/3", "2/3", 0.1771], ["Sn", "2b", "1/3", "2/3", 0.7697]], "relaxed_in": "r²SCAN", "starting_structure": "a calculated one from the Materials Project"}, "values": {"band_gap_eV": 0.0, "band_gap_with_spin_orbit_eV": 0.0}, "ground_state": {"method": "r²SCAN", "program": "dft", "energy_above_hull_meV_per_atom": 8, "band_gap_eV": 0.0, "band_gap_with_spin_orbit_eV": 0.0, "magnetic_order": "none"}, "notes_on_the_results": {"notes": ["When HSE06 is made self-consistent with spin–orbit coupling, there is still no gap.", "The remaining notes are on the crystal's structure and ground state.", "The crystal lies 8 meV per atom above another structure of this formula, one from our own calculations in space group F-43m."]}, "run_times": {"this_property": ["HSE06 single point with band energies (6 atoms, 144 k-points, bands at 1 k-point): 58 s on 16 vCPUs (Intel Xeon).", "r²SCAN+SOC single point with band energies (6 atoms, 320 k-points, with a search for the band edges over many further k-points): 12 s on 16 vCPUs (AMD EPYC).", "HSE06+SOC single point with band energies (6 atoms, 144 k-points, bands at 2 k-points): 4.6 min on 16 vCPUs (AMD EPYC).", "Together these used 93 vCPU-minutes."]}}